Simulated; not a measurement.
{"formula": "MgAg3Zn", "space_group": "C2/c", "property": "optical response and colour of a metal", "method": {"name": "r²SCAN", "program": "dft", "known_error": "In our tests on 21 metals, its reflectance near 633 nm missed the measured one by 4 percentage points in the median, but by 19 to 28 in copper, TiN and AuAl₂, and in an earlier test by 38 in VN."}, "notes": ["The spectrum is that of independent particles, without local fields or spin–orbit coupling. The free electrons' damping isn't calculated, but taken as 0.1 eV. The transitions between bands are smeared by 0.1 eV, and their lifetimes, which would smooth peaks and dips, are left out.", "A reflectance is a flat surface's at normal incidence, and the colour is that of its mirror reflection in daylight. They and ε are means over polarisations. The film is free-standing and has that mean ε, and the sunlight is AM1.5G. The sphere is far smaller than the wavelength, and a value for a range is a mean over photon energy. The dip is the lowest clear local minimum from 390 to 750 nm, and its place is only rough.", "r²SCAN puts the filled d bands of Ag too high, so any transitions from them begin too low, in a true metal by some tenths of an eV.", "The lowest plasmon is taken as the first energy at which ε₁ rises through zero with an ε₂ under 2, or under 5 if that zero is sharp. The strongest peak of energy loss can lie far higher. Over 8 eV ε₁ often grazes zero, so the plasmon can be many eV wide, and another zero could have counted. Its energy hasn't been tested against measurement."], "structure": {"cell": {"a": 4.824, "b": 14.77, "c": 4.826, "beta": 103.09}, "sites": [["Mg", "4e", 0, 0.1506, 0.25], ["Ag", "4e", 0, 0.552, 0.25], ["Ag", "4e", 0, 0.7493, 0.25], ["Ag", "4e", 0, 0.9462, 0.25], ["Zn", "4e", 0, 0.354, 0.25]], "relaxed_in": "r²SCAN", "starting_structure": "a calculated one from the Alexandria database"}, "values": {"unscreened_plasma_energy_of_free_electrons_eV": 7.95, "least_unscreened_plasma_energy_over_polarisations_eV": 7.0, "polarisation_of_plasmon_and_onset": "in the direction in which the crystal conducts best", "lowest_plasmon_eV": 8.06, "interband_onset_eV": null, "reflectance_percent": {"450 nm": 63, "550 nm": 72, "633 nm": 83, "650 nm": 84}, "permittivity_at_633_nm": {"ε1": -16, "ε2": 6.7}, "dip_in_reflectance": {"wavelength_nm": 470, "reflectance_percent": 63}, "interband_ε2": {"0.5 eV": 80, "0.75 eV": 37, "1 eV": 21, "1.25 eV": 11, "1.5 eV": 7.0, "2 eV": 5.9, "3 eV": 7.9, "5 eV": 2.9}, "plasmonic_quality_−ε1/ε2_at_633_nm": 2.3, "colour_CIELAB": {"L*": 88, "a*": 6, "b*": 8, "C*": 10}, "sunlight_absorbed_by_an_opaque_piece_percent": 17, "daylight_through_a_10_nm_film_percent": 40, "width_of_hyperbolic_range_eV": 0.0, "absorption_of_a_small_sphere_in_water_um2_per_um3": {"400 to 700 nm": 20, "700 to 1350 nm": 1.3}, "mean_interband_ε2_from_800_to_2500_nm": 26}, "ground_state": {"method": "r²SCAN", "program": "dft", "energy_above_hull_meV_per_atom": 17, "magnetic_order": "none"}, "notes_on_the_results": {"notes": ["The free electrons' plasma energy is 7.95 eV (8.7 at 35° from c, 8.0 at 48° from a and 7.0 along b). The plasmon is given for light polarised in the direction in which the crystal conducts best. With the transitions between bands, the lowest plasmon lies at 8.06 eV, where that polarisation's ε₁ rises through zero and ε₂, with the free electrons' part, is 1.6.", "Up to 8 eV, the mean ε₂ of the transitions between bands has a local peak of 9.1 at 2.8 eV. For light polarised in the direction in which the crystal conducts best, the ε₂ of the transitions between bands is already over 1 at 0.3 eV, the lowest energy that is looked at, so no onset is given. A clear window, in which it stays under 1 just above the plasmon, is looked for only where the plasmon lies under 5 eV.", "At 633 nm, by axis, ε is −18 + 5.0i along b, −15 + 7.8i at 3° from a and −14 + 7.3i nearly perpendicular to the ab plane. Depending on the polarisation, the reflectance runs from 78 to 89%, a contrast of 11 points.", "Between 0.5 and 5 eV, a small sphere of it in water absorbs with its most prominent peak at 4.68 eV, where its cross-section for each volume is 141 μm² per μm³ and ε is −2.7 + 2.8i for the polarisation that absorbs most. The sphere's plasmon needs ε₁ near −3.5 and a small ε₂.", "The remaining notes are on the crystal's structure and ground state.", "The crystal's relaxation began in space group P-1 with 10 atoms in the primitive cell, and ended within 0.03 Å of the higher symmetry of space group C2/c."]}, "run_times": {"this_property": ["r²SCAN single point with independent-particle optics (10 atoms, 405 k-points, 133 bands, k·p interpolation between the k-points): 41 s on 16 vCPUs (AMD EPYC)."]}}